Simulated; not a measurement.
{"material": "amorphous SiO₂/largely crystalline HfO₂ with an oxide layer of 75% Po and 25% Lu", "family": "dipole layers between amorphous silica and largely crystalline hafnia", "design": {"dopant": "Lu", "codopant": "Po", "share": 75}, "added_cations_1e14_per_cm2": {"Lu": 1.81, "Po": 5.44}, "method": "Learned potentials made this structure. NEP89 quenched the two films, and PET-MAD relaxed them, and then, with every mass set to 25 u, melted the middle of the stack at 5000 K, held it at 3200 K for 4.5 ps, cooled it to 1400 K in 9 ps and then to 100 K, and relaxed it. r²SCAN at 500 eV (PAW, Γ point, dipole correction) then relaxed it for up to 12 steps, towards 0.12 eV/Å. Atoms tagged 0 stayed where the potentials put them, and those tagged 2 moved as one body. The undoped stacks' and crystalline oxides' values were calculated beforehand in the DFT code, with the same PAW files. A threshold shift is the vacuum step of a blank, which is the same stack with a layer of HfO₂, less this stack's.", "check_against_measurements": "This method missed its check: for six elements, differences between mean shifts were 0.32 V off, where 0.25 was allowed and predicting no change gives 0.44. That supports a large change's direction, and not its size. The other quantities are unchecked. No measured shift was compared for Lu. No measured shift was compared for Po.", "limits": "There is no silicon channel, gate metal or fixed charge, and the layer was put at the interface by hand. The potentials have no explicit long-range electrostatics. PET-MAD's energies favour large dipoles more than r²SCAN's do, so it probably exaggerates differences between layers. The slab's free faces can set its gap. The melt's height is fixed by an assumed volume for each oxide, which the added thickness mostly repeats.", "note": "This is one small glass. Its step scatters from glass to glass by 0.6 to 1.2 V, depending on the layer, so only the mean of many is a prediction. A state's shares are as the DFT code divides it among the atoms, and another division would give other shares.", "zero_of_the_shifts": "The blank only adds HfO₂ to HfO₂, which should shift nothing, yet its vacuum step lies 0.26 ± 0.05 V from that of the stack with no layer, for an unknown cause. So the zero of these shifts is unsure by about that much, and those from the blank were mostly more negative than the measured ones.", "threshold_shift_of_all_cells_V": {"mean": -0.796, "standard_error": 0.071, "cells": 125, "mean_from_the_stack_with_no_layer": -0.527}, "r2SCAN": {"vacuum_step_hafnia_less_silica_eV": -1.024, "slab_gap_eV": 3.619, "highest_filled_state_shares": {"O": 0.92, "Si": 0.0, "Hf": 0.02, "Po": 0.01, "Lu": 0.05}, "lowest_empty_state_shares": {"O": 0.49, "Si": 0.01, "Hf": 0.02, "Po": 0.47, "Lu": 0.0}, "threshold_shift_V": -0.568, "largest_force_left_eV_per_angstrom": 0.113, "dopants": {"Lu": {"effective_coordination_number": 4.89, "oxygen_bond_angstrom": 2.198, "share_of_its_oxygens_on_Si": 0.08, "share_of_its_oxygens_on_Hf": 0.83}, "Po": {"effective_coordination_number": 3.79, "oxygen_bond_angstrom": 2.098, "share_of_its_oxygens_on_Si": 0.29, "share_of_its_oxygens_on_Hf": 0.75}}, "Si_O_Si_bridges": 43, "oxygens_on_one_Si": 10, "O_O_bonds": 0}, "structure_from_the_learned_potentials": {"cell_angstrom": [10.5, 10.5, 29.0], "elements": "O O O Si O Si O Si O O O Si Si O Si O Si O O Si O O O Si Si O O O Si Si O Si O Si O Si O Si O Si O O Si O Si O O O O Si O O O O O O O O O O Si O Si O Si O O O O O Si O O O O O Hf O Hf Hf Hf Hf O O O O Hf O O Hf O O Hf O O Hf O O Hf O O O Hf O O O O Hf O Hf Hf O O O Hf O Hf O Hf O Hf O O Hf O O O O O O O O O O Hf Hf O Hf O Hf O O Hf O O O Po O Lu O O Po Po O O O Po O Po O O O O Lu O O Po", "tags": "00010110010111000001011011011100011010101001101101001010110000110101000111112111221121212222221222112111212122122211121211122221211211212212211211111111111111111111111", "positions_angstrom": [[5.747, 2.725, 7.426], [1.735, 3.892, 5.457], [0.318, 4.396, 7.604], [6.31, 3.044, 8.911], [6.294, 5.914, 7.286], [4.912, 4.295, 11.473], [1.827, 4.566, 9.828], [0.259, 4.372, 5.976], [9.318, 0.576, 5.195], [2.098, 7.013, 16.193], [5.131, 6.697, 5.19], [3.675, 7.322, 16.288], [0.54, 5.115, 9.012], [2.571, 9.59, 12.709], [8.843, 1.992, 5.856], [10.344, 5.91, 5.573], [7.461, 5.685, 8.388], [9.013, 8.357, 5.835], [1.593, 8.544, 7.559], [6.08, 10.006, 11.259], [6.5, 4.325, 5.235], [5.456, 9.171, 9.976], [3.672, 5.05, 18.666], [5.953, 2.95, 5.837], [1.462, 8.152, 9.154], [5.979, 9.4, 12.787], [3.918, 0.04, 8.422], [9.756, 4.64, 9.882], [9.495, 3.988, 11.345], [4.234, 8.948, 8.857], [9.634, 3.344, 5.366], [9.035, 6.769, 6.037], [1.346, 0.962, 8.228], [1.799, 4.873, 11.444], [5.408, 3.29, 12.634], [6.416, 5.857, 5.656], [4.004, 8.789, 15.569], [2.049, 9.017, 6.077], [7.073, 1.731, 9.446], [10.226, 0.905, 8.259], [7.326, 6.423, 9.811], [4.352, 7.884, 7.529], [3.193, 3.701, 6.185], [0.722, 6.712, 9.001], [7.315, 6.166, 11.434], [0.735, 9.336, 5.219], [3.022, 8.241, 9.661], [5.787, 5.647, 11.721], [9.304, 1.963, 7.424], [5.531, 1.704, 12.911], [8.743, 6.346, 7.61], [9.842, 10.011, 7.532], [0.51, 3.915, 11.999], [4.4, 3.028, 5.272], [7.83, 7.488, 12.198], [3.531, 5.275, 6.666], [5.229, 3.664, 9.978], [9.53, 9.607, 16.56], [7.236, 1.981, 5.52], [2.794, 10.474, 6.184], [9.833, 9.723, 5.932], [7.792, 6.409, 5.082], [8.267, 1.3, 10.446], [4.341, 1.232, 13.896], [3.943, 6.858, 6.292], [9.703, 0.945, 9.77], [7.516, 4.09, 8.705], [7.33, 7.936, 18.131], [2.828, 7.73, 5.479], [3.059, 2.506, 7.307], [2.815, 0.906, 7.537], [5.342, 0.958, 11.47], [9.384, 0.268, 19.592], [0.227, 8.065, 18.214], [7.673, 10.429, 11.082], [7.197, 2.641, 17.968], [0.421, 5.553, 23.488], [5.252, 3.308, 16.29], [7.285, 2.36, 15.746], [0.462, 1.476, 19.808], [2.172, 8.218, 22.383], [7.419, 5.554, 23.488], [9.271, 6.414, 16.561], [6.539, 0.262, 15.837], [7.421, 6.806, 21.904], [4.731, 10.349, 19.012], [9.17, 8.217, 22.386], [2.142, 3.975, 16.319], [7.418, 4.082, 22.1], [5.667, 2.966, 22.39], [0.419, 9.332, 22.1], [9.168, 4.406, 23.915], [7.421, 0.301, 23.494], [7.418, 1.555, 21.912], [9.097, 1.832, 15.736], [0.42, 0.3, 23.494], [5.674, 9.654, 23.915], [2.17, 4.404, 23.918], [2.996, 10.233, 14.585], [1.992, 0.234, 19.804], [7.422, 9.335, 22.097], [5.649, 7.926, 20.282], [7.246, 6.64, 19.744], [5.758, 2.559, 20.183], [5.665, 1.598, 23.866], [2.203, 7.506, 20.233], [2.168, 6.846, 23.855], [0.333, 6.81, 19.734], [5.67, 6.849, 23.858], [3.918, 5.554, 23.486], [2.12, 3.766, 18.278], [3.916, 4.08, 22.098], [9.168, 9.652, 23.918], [9.171, 1.596, 23.866], [0.328, 7.926, 16.06], [9.014, 5.618, 19.484], [3.669, 1.227, 19.841], [2.167, 1.594, 23.869], [8.982, 9.175, 18.436], [5.667, 4.408, 23.912], [5.457, 3.851, 18.535], [7.012, 5.318, 17.884], [2.812, 1.367, 15.921], [2.168, 2.963, 22.393], [0.419, 6.805, 21.903], [3.92, 6.806, 21.902], [2.172, 9.652, 23.913], [4.156, 7.624, 17.877], [9.172, 6.847, 23.86], [1.406, 9.584, 15.619], [4.682, 6.183, 15.749], [0.42, 1.554, 21.911], [7.28, 10.454, 18.52], [0.803, 5.22, 18.604], [9.168, 2.966, 22.392], [4.04, 6.761, 19.726], [3.917, 1.555, 21.911], [5.672, 8.218, 22.384], [2.087, 2.852, 20.268], [3.922, 0.301, 23.493], [3.924, 9.334, 22.099], [0.72, 2.18, 17.95], [7.618, 1.61, 19.68], [0.42, 4.08, 22.101], [6.934, 1.599, 13.731], [9.094, 8.002, 20.255], [3.547, 3.122, 15.157], [8.404, 5.027, 11.959], [0.455, 0.989, 16.017], [6.952, 8.112, 15.244], [3.849, 2.533, 18.359], [10.129, 7.636, 12.184], [9.096, 4.699, 17.56], [9.186, 2.732, 20.25], [1.289, 1.102, 13.861], [8.743, 2.536, 11.402], [5.761, 9.449, 17.51], [1.477, 6.361, 11.917], [1.139, 0.284, 11.971], [7.768, 4.287, 15.54], [5.703, 5.355, 19.993], [3.33, 4.451, 11.833], [10.207, 7.49, 14.179], [6.769, 6.132, 15.844], [10.074, 9.7, 12.664], [0.652, 8.995, 10.27], [7.495, 9.717, 14.244]]}, "structure_after_r2SCAN": {"cell_angstrom": [10.5, 10.5, 29.0], "elements": "O O O Si O Si O Si O O O Si Si O Si O Si O O Si O O O Si Si O O O Si Si O Si O Si O Si O Si O Si O O Si O Si O O O O Si O O O O O O O O O O Si O Si O Si O O O O O Si O O O O O Hf O Hf Hf Hf Hf O O O O Hf O O Hf O O Hf O O Hf O O Hf O O O Hf O O O O Hf O Hf Hf O O O Hf O Hf O Hf O Hf O O Hf O O O O O O O O O O Hf Hf O Hf O Hf O O Hf O O O Po O Lu O O Po Po O O O Po O Po O O O O Lu O O Po", "tags": "00010110010111000001011011011100011010101001101101001010110000110101000111112111221121212222221222112111212122122211121211122221211211212212211211111111111111111111111", "positions_angstrom": [[5.747, 2.725, 7.426], [1.735, 3.892, 5.457], [0.318, 4.396, 7.604], [6.327, 3.019, 8.904], [6.294, 5.914, 7.286], [4.872, 4.092, 11.501], [1.83, 4.413, 9.828], [0.259, 4.372, 5.976], [9.318, 0.576, 5.195], [1.896, 6.292, 15.827], [5.131, 6.697, 5.19], [3.469, 6.586, 15.96], [0.573, 5.039, 9.03], [2.32, 9.148, 12.506], [8.843, 1.992, 5.856], [10.344, 5.91, 5.573], [7.461, 5.685, 8.388], [9.013, 8.357, 5.835], [1.593, 8.544, 7.559], [6.074, 9.808, 11.072], [6.5, 4.325, 5.235], [5.554, 9.008, 9.749], [3.363, 4.326, 18.278], [5.953, 2.95, 5.837], [1.471, 8.106, 9.127], [5.848, 9.07, 12.506], [3.918, 0.04, 8.422], [9.778, 4.583, 9.904], [9.498, 3.87, 11.347], [4.221, 8.935, 8.802], [9.634, 3.344, 5.366], [9.035, 6.769, 6.037], [1.346, 0.962, 8.228], [1.781, 4.724, 11.444], [5.214, 2.94, 12.572], [6.416, 5.857, 5.656], [3.818, 8.07, 15.262], [2.049, 9.017, 6.077], [7.094, 1.699, 9.41], [10.226, 0.905, 8.259], [7.276, 6.351, 9.842], [4.352, 7.884, 7.529], [3.193, 3.701, 6.185], [0.814, 6.624, 8.993], [7.27, 6.021, 11.45], [0.735, 9.336, 5.219], [3.012, 8.275, 9.656], [5.811, 5.392, 11.813], [9.304, 1.963, 7.424], [5.312, 1.324, 12.713], [8.743, 6.346, 7.61], [9.842, 10.011, 7.532], [0.508, 3.747, 11.997], [4.4, 3.028, 5.272], [7.798, 7.368, 12.157], [3.531, 5.275, 6.666], [5.221, 3.57, 9.976], [9.268, 8.875, 16.228], [7.236, 1.981, 5.52], [2.794, 10.474, 6.184], [9.833, 9.723, 5.932], [7.792, 6.409, 5.082], [8.24, 1.219, 10.431], [4.06, 0.737, 13.545], [3.943, 6.858, 6.292], [9.699, 0.913, 9.768], [7.516, 4.09, 8.705], [7.034, 7.106, 17.704], [2.828, 7.73, 5.479], [3.059, 2.506, 7.307], [2.815, 0.906, 7.537], [5.24, 0.704, 11.211], [9.083, -0.542, 19.25], [-0.037, 7.348, 17.907], [7.655, 10.308, 10.986], [6.917, 1.891, 17.691], [0.085, 4.723, 23.138], [4.967, 2.615, 16.034], [6.98, 1.697, 15.51], [0.141, 0.669, 19.474], [1.836, 7.388, 22.033], [7.084, 4.724, 23.138], [9.066, 5.665, 16.279], [6.167, -0.403, 15.526], [7.085, 5.976, 21.554], [4.409, 9.615, 18.605], [8.834, 7.387, 22.036], [1.739, 3.198, 16.026], [7.082, 3.252, 21.75], [5.331, 2.136, 22.04], [0.083, 8.502, 21.75], [8.832, 3.576, 23.565], [7.085, -0.529, 23.144], [7.082, 0.725, 21.562], [8.767, 1.037, 15.45], [0.084, -0.53, 23.144], [5.338, 8.824, 23.565], [1.834, 3.574, 23.567], [2.861, 9.606, 14.405], [1.677, -0.554, 19.419], [7.087, 8.505, 21.746], [5.343, 7.15, 19.906], [6.932, 5.842, 19.396], [5.433, 1.75, 19.847], [5.329, 0.768, 23.516], [1.882, 6.72, 19.894], [1.832, 6.016, 23.505], [0.008, 6.055, 19.41], [5.334, 6.019, 23.508], [3.583, 4.724, 23.136], [1.813, 3.018, 17.991], [3.58, 3.25, 21.748], [8.832, 8.822, 23.568], [8.835, 0.766, 23.516], [0.137, 7.24, 15.795], [8.724, 4.827, 19.195], [3.35, 0.446, 19.49], [1.831, 0.764, 23.518], [8.662, 8.393, 18.085], [5.331, 3.578, 23.562], [5.155, 3.089, 18.229], [6.75, 4.531, 17.641], [2.739, 0.628, 15.772], [1.832, 2.133, 22.042], [0.084, 5.975, 21.552], [3.584, 5.976, 21.552], [1.836, 8.822, 23.563], [3.883, 6.917, 17.552], [8.836, 6.017, 23.51], [1.211, 8.918, 15.303], [4.52, 5.479, 15.46], [0.084, 0.724, 21.56], [6.97, 9.648, 18.198], [0.506, 4.477, 18.303], [8.832, 2.136, 22.041], [3.718, 5.992, 19.386], [3.581, 0.725, 21.56], [5.337, 7.388, 22.033], [1.74, 2.058, 19.926], [3.586, -0.529, 23.143], [3.588, 8.504, 21.749], [0.373, 1.453, 17.636], [7.295, 0.796, 19.365], [0.084, 3.25, 21.75], [6.692, 1.125, 13.517], [8.741, 7.222, 19.886], [3.233, 2.426, 14.935], [8.428, 4.94, 11.95], [0.174, 0.301, 15.745], [6.702, 7.476, 14.889], [3.528, 1.809, 18.062], [10.061, 7.394, 11.993], [8.842, 3.929, 17.272], [8.857, 1.92, 19.902], [1.158, 0.761, 13.775], [8.7, 2.444, 11.412], [5.451, 8.681, 17.167], [1.403, 6.213, 11.852], [1.022, 0.001, 11.875], [7.556, 3.602, 15.332], [5.361, 4.579, 19.684], [3.307, 4.348, 11.85], [9.989, 6.974, 13.916], [6.646, 5.528, 15.668], [9.97, 9.406, 12.582], [0.559, 8.908, 10.173], [7.299, 9.125, 14.04]]}, "run_times": ["melt and quench of 2 cells with the learned potential PET-MAD, 64 runs (167 atoms): 2,198 to 5,566 s each on 4 vCPUs (AMD EPYC, Intel Xeon).", "r²SCAN relaxation, 126 runs (167 atoms): 464 to 2,508 s each on 16 vCPUs (AMD EPYC, Intel Xeon).", "HSE06 single point, 4 runs (167 atoms): 649 to 1,400 s each on 16 vCPUs (AMD EPYC, Intel Xeon)."]}